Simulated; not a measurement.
{"formula": "CaGaSn", "space_group": "P6_3/mmc", "property": "Mössbauer parameters", "of": {"nucleus": "119Sn"}, "method": {"name": "r²SCAN", "program": "dft", "known_error": "In our tests its isomer shifts missed 27 measured ones by 0.12 mm/s on average, and its splittings were typically a quarter off, and too large for tin(II)."}, "notes": ["The parameters are for atoms at rest. Velocities are for the γ ray of 23.87 keV. The splitting has the sign of eQVzz, for the excited level's tabulated quadrupole moment Q of −132 mb (Stone, IAEA, INDC(NDS)-0833, 2021).", "The isomer shift is against CaSnO₃ or SnO₂, from the density at the nucleus by a straight line that is fitted to the measured shifts of 27 sites. How well it ranks similar crystals hasn't been tested.", "Spin–orbit coupling is left out, which can move the gradients at and beside Sn. In our tests it moved some heavy elements' by next to nothing, and Bi's in Bi₂Se₃ by over half."], "values": {"sites": {"Sn": {"isomer_shift_mm_per_s": 1.9, "quadrupole_splitting_mm_per_s": 0.67, "Vzz_1e21_V_per_m2": -8.13, "asymmetry": 0, "Vzz_axis": "along c"}}}, "structure": {"cell": {"a": 4.468, "c": 17.753}, "sites": [["Ca", "2a", 0, 0, 0], ["Ca", "2b", 0, 0, 0.25], ["Ga", "4f", "1/3", "2/3", 0.1665], ["Sn", "4f", "1/3", "2/3", 0.6146]], "relaxed_in": "r²SCAN", "starting_structure": "a calculated one from the Materials Project"}, "ground_state": {"method": "r²SCAN", "program": "dft", "energy_above_hull_meV_per_atom": 0, "magnetic_order": "none"}, "notes_on_the_results": {"notes": ["By Löwdin's projections, Sn's valence shell holds 1.30 s and 2.98 p electrons, of which the p orbital along the axis of Vzz holds 1.13 electrons, and the two across it 0.92 each on average. These counts move charge from anions to cations, so they compare only between sites with like neighbours, and to about 0.03 electron. In our tests such counts followed large changes of a gradient, but not always those of about 10%. In a few test crystals an s electron was worth about +3.6 mm/s of shift, and a p electron −0.4."]}, "run_times": {"this_property": ["r²SCAN single point with electric field gradients (12 atoms, 784 k-points): 18 s on 16 vCPUs (Intel Xeon).", "r²SCAN single point with electric field gradients (12 atoms, 363 k-points): 15 s on 4 vCPUs (AMD EPYC).", "r²SCAN single point (12 atoms, 363 k-points): 22 s on 4 vCPUs (AMD EPYC).", "Together these used 7.3 vCPU-minutes."]}}